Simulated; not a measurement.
{"property": "capture of carriers at a defect's level", "host": "α-quartz SiO₂", "formula": "SiO2", "space_group": "P3_221", "defect": "Ga on a site of Si next to Sn on a site of Si", "symbol": "Ga_Si–Sn_Si", "level": "(0/-1)", "series": ["Capture at the levels of Ga_Si–Sn_Si in α-quartz SiO₂", "Capture at the (0/-1) level of Ga_Si in α-quartz SiO₂, alone and with a neighbouring defect", "Capture at the (0/-1) level of Sn_Si in α-quartz SiO₂, alone and with a neighbouring defect"], "method": "Every value is calculated by DFT, and not measured, in our plane-wave PAW DFT code. Each is under its method's name: the screened hybrid HSE06; DD-r²SCAN, which is r²SCAN with a share of 1/ε∞ = 0.417 of unscreened exact exchange; the middle-range hybrid HISS; or plain r²SCAN, whose gap is too narrow. The cell has 144 sites, on r²SCAN's lattice, with one mean-value k-point and smooth cutoffs centred on 510 eV (HSE06 and HISS) and 540 eV (DD-r²SCAN and r²SCAN). Each charge's start came from a search of many sites, shapes and spins in r²SCAN and HSE06, on an earlier build. HSE06 relaxed those starts. To find two states that a downhill path joins, one charge's structure is then given the other charge and relaxed. Each method relaxed both states at those spins, and followed each along the line through the minima, with closed shells kept unpolarised. Lower electronic states were searched for at both minima's structures, and not at the other points. The points take a looser SCF tolerance than the default, which moved a test's energy by under 0.2 meV. Where the carrier leaves its orbital on the defect, the difference of the two curves is extended as a straight line. Levels have Kumagai and Oba's correction (Phys. Rev. B 89, 195205), and count from that method's own band edges. The ions beyond the cell are added, as a second vibration that a point charge displaces, to the relaxation energies, Huang–Rhys factors, light, barriers and cross-sections. Cross-sections follow Alkauskas, Yan and Van de Walle (Phys. Rev. B 90, 075202), on each method's anharmonic curves. All take HSE06's electron–phonon coupling with the bands within 26 meV of the edge, uncorrected for the cell's charge, and a point charge's Sommerfeld factor at HSE06's harmonic mean mass. That analysis is by our own code. There is no spin–orbit coupling, dispersion term, vibrational entropy or narrowing of the gap by vibrations.", "lab_check": {"result": "This kind missed most of the marks that were set before it was compared with measurements. Only its levels passed. The figures are HSE06's, mostly for Si, Ge and GaN, and no gate oxide or silicon nitride was checked.", "levels": "Passed in HSE06 and DD-r²SCAN, and missed in the other two. 55 of 57 were found, and missed by 0.13 eV on average (10% of the gap), and by up to 0.67. DD-r²SCAN's missed by 0.13, HISS's by 0.18 and r²SCAN's by 0.28. Differences within a host missed by 0.14 eV, which is 90% of their mean size, though those over 0.2 eV had the right sign in 93% of pairs. The only three in oxides (Ga₂O₃ and ZnO) were all about 0.4 eV too shallow (34 to 71% of their depth). HSE06's gaps of GaN and AlN are 8% too narrow, and the other hybrids' 5 to 16% too wide. Oxides' gaps may be further off.", "relaxation_energies": "Missed. 20 were too large by 0.17 eV on average (53% of the measured mean), as an offset and not a factor, and the other hybrids' were larger still. In GaN about 0.07 eV of that comes from how the measured ones are defined. Changes within a host were good to 28%, and those over 0.1 eV had the right sign in 96% of pairs. Ten phonon energies were 37% too low, largely as they leave out the ions beyond the cell.", "light": "Missed. All 16 energies were too low, by 0.45 eV on average (17%; DD-r²SCAN's missed by 12% and HISS's by 11%) and by up to 1.3 in ZnO, though changes over 0.2 eV within a host all had the right sign. Ten widths in GaN were within 11% on average, but their order was unreliable.", "cross_sections": "Missed badly. 30 of 44 got a value. The 16 that release under three times their relaxation energy were off by a median factor of 10, and by up to 10⁵. The other 14 were off by a median factor of about 6,000, and by up to 10¹⁰ or more, nearly all too low, as were all 7 at attractive centres.", "barriers": "Missed. The cross-sections' own had a value for only 11, which missed by 0.02 eV on average, or as much as their size. Of the 16 classical barriers on the curves, 8 were under 0.1 eV, and the rest were 0.12 to 2.3 eV. So a high barrier or a small cross-section here doesn't show that the real capture is slow."}, "known_error": "A random sample, of 69 levels of 25 defects, was repeated in HSE06 in a cell about twice as large, at one k-point. In gaps over 2 eV the levels moved by 0.3% of the gap on average, the relaxation energies by 1.5% of their mean and the barriers by 5% of theirs. In narrower gaps those were 1.3%, 7% and 27%, the last mostly in a few cases. Cross-sections typically moved under twofold, but at worst by over 10⁵ (in Ge). By the later, fuller set of those repeats, about one in nine distances between the minima, and one in seven Huang–Rhys factors, moved by 10% or more. Searching 26 crossings in all coordinates changed their barriers by about 20% of their mean, and lowered 5 by over 0.1 eV. In a small cell, VASP's HSE06 repeated 172 sums of the two relaxation energies to 0.3% of their mean in the wider gaps, and to 0.5% in the narrower. In one more it ended in another electronic state, and was 55% higher. A barrier that rests on an extended curve is rough. Searching 61 defects again, with three times the random moves, found a lower state at 7 of their 183 stable charges (4%).", "definitions": "Q is the mass-weighted distance along the straight line from the higher charge's minimum (x = 0) to the lower's (x = 1). A charge's relaxation energy is its energy at the other's structure above its own minimum. Its phonon energy is from the cell's curvature along Q about that minimum, and its Huang–Rhys factor counts the phonons in its relaxation. A barrier on the curves is the least classical energy at which the two states meet, with the carrier at its band's edge. Tunnelling or a crossing off the line can make a real activation energy far lower, and a repulsive centre's field adds to it. Marcus's is (released − λ)²/4λ, for the mean relaxation energy λ, where the two are within twofold. A capture is inverted if it releases more than the final charge's relaxation energy. Light's energies are vertical ones, between the level and that band's edge. They're given where they lie in the gap and both charges keep the carrier on the defect, and don't show that it glows. A width is at half height, for a Gaussian. It takes one vibration along the line for all those in the cell, and so is narrower than they would give wherever soft and stiff ones both take part. A cross-section is for direct capture by many phonons alone, into one final structure, and is the coefficient over √(3kT/m), with the density-of-states mass. It leaves out capture through excited or hydrogen-like states, other vibrations, Auger capture and light, so a real one can be far larger. The carrier is taken to be in its band, though many oxides trap holes by themselves. A host's atom between the sites, with an empty site beside it, has sometimes just swung aside by about 1 Å, with its bonds whole. A small v is a vacancy.", "notes_with_values_in_HSE06_unless_they_name_another_method": ["Some of these results are doubtful; see the notes after them."], "band_gap_eV": {"HSE06": 7.82, "DD-r²SCAN": 10.58, "HISS": 8.97, "r²SCAN": 6.61}, "level_above_valence_band_eV": {"HSE06": 1.59, "DD-r²SCAN": 3.4, "HISS": 2.26, "r²SCAN": 0.88}, "distance_between_the_minima_u½Å": {"HSE06": 3.11, "DD-r²SCAN": 3.2, "HISS": 3.19, "r²SCAN": 2.77}, "longest_move_of_an_atom_Å": {"HSE06": 0.22, "DD-r²SCAN": 0.22, "HISS": 0.22, "r²SCAN": 0.25}, "part_of_each_relaxation_energy_from_ions_beyond_the_cell_eV": 0.33, "states": [{"charge": 0, "net_spin_μB": 1, "structure_in_HSE06": "One Sn lies on a 4-fold site of Si, with 4 O at 1.89 to 2.00 Å. One Ga lies 0.45 Å from a 4-fold site of Si, with 4 O at 1.76 to 1.98 Å. Those two atoms are 3.49 Å apart.", "relaxation_is_a_rough_one_from_an_extended_curve_in": "r²SCAN", "relaxation_energy_eV": {"HSE06": 1.06, "DD-r²SCAN": 1.44, "HISS": 1.39, "r²SCAN": 0.66}, "phonon_energy_meV": {"HSE06": 27, "DD-r²SCAN": 28, "HISS": 28, "r²SCAN": 23}, "Huang_Rhys_factor": {"HSE06": 30.0, "DD-r²SCAN": 42.0, "HISS": 41.0, "r²SCAN": 17.0}}, {"charge": -1, "net_spin_μB": 0, "structure_in_HSE06": "One Sn lies on a 4-fold site of Si, with 4 O at 1.87 to 1.93 Å. One Ga lies on a 4-fold site of Si, with 4 O at 1.79 to 1.82 Å. Those two atoms are 3.18 Å apart.", "relaxation_energy_eV": {"HSE06": 1.44, "DD-r²SCAN": 1.61, "HISS": 1.6, "r²SCAN": 1.08}, "phonon_energy_meV": {"HSE06": 33, "DD-r²SCAN": 36, "HISS": 35, "r²SCAN": 28}, "Huang_Rhys_factor": {"HSE06": 36.0, "DD-r²SCAN": 39.0, "HISS": 38.0, "r²SCAN": 29.0}}], "electron_capture": {"reaction": "Ga_Si–Sn_Si(0) + e⁻ → Ga_Si–Sn_Si(-1)", "centre": "neutral", "energy_released_eV": {"HSE06": 6.23, "DD-r²SCAN": 7.18, "HISS": 6.72, "r²SCAN": 5.72}, "barrier_rests_on_an_extended_curve_in": "r²SCAN", "barrier_on_the_curves_eV": {"HSE06": "over 2.5", "DD-r²SCAN": "over 2.5", "HISS": "over 2.5", "r²SCAN": "over 2.5"}, "Marcus's_barrier_eV": {"HSE06": "over 2.5", "DD-r²SCAN": "over 2.5", "HISS": "over 2.5", "r²SCAN": "over 2.5"}, "emitted_light_eV": {"HSE06": 4.79, "DD-r²SCAN": 5.56, "HISS": 5.12, "r²SCAN": 4.64}, "its_width_at_0_K_eV": {"HSE06": 0.65, "DD-r²SCAN": 0.67, "HISS": 0.67, "r²SCAN": 0.62}, "absorbed_light_that_frees_the_carrier_eV": {"HSE06": 7.29, "DD-r²SCAN": 8.62, "HISS": 8.11}, "doubts_on_the_cross_section": "In HSE06 the capture releases over three times its relaxation energy, where one vibration gives far too little, and other routes usually take over.", "direct_multiphonon_cross_section_at_300_K_cm²": {"HSE06": "under 1e-24", "DD-r²SCAN": "under 1e-24", "HISS": "under 1e-24", "r²SCAN": "under 1e-24"}, "in_HSE06": {"coupling_eV_per_u½Å": 0.011, "coupling_taken_at": "Ga_Si–Sn_Si(-1)", "Sommerfeld_factor_at_300_K": 1.0}}, "hole_capture": {"reaction": "Ga_Si–Sn_Si(-1) + h⁺ → Ga_Si–Sn_Si(0)", "centre": "attractive", "energy_released_eV": {"HSE06": 1.59, "DD-r²SCAN": 3.4, "HISS": 2.26, "r²SCAN": 0.88}, "barrier_rests_on_an_extended_curve_in": "HSE06, DD-r²SCAN, HISS and r²SCAN", "barrier_on_the_curves_eV": {"r²SCAN": 0.02}, "Marcus's_barrier_eV": {"HSE06": 0.02, "DD-r²SCAN": 0.58, "HISS": 0.1, "r²SCAN": 0.0}, "emitted_light_eV": {"HSE06": 0.54, "DD-r²SCAN": 1.96, "HISS": 0.86}, "its_width_at_0_K_eV": {"DD-r²SCAN": 0.64, "HISS": 0.62}, "absorbed_light_that_frees_the_carrier_eV": {"HSE06": 3.04, "DD-r²SCAN": 5.02, "HISS": 3.85, "r²SCAN": 1.97}, "doubts_on_the_cross_section": "With the coupling at Ga_Si–Sn_Si(-1) instead, HSE06 gives 3.9e-15 cm². A value over 1.0e-14 cm² passes what s-wave scattering allows at 300 K, so it only shows that the capture is very fast.", "direct_multiphonon_cross_section_at_300_K_cm²": {"HSE06": 5.7e-14, "DD-r²SCAN": 2e-19, "HISS": 1.3e-14, "r²SCAN": 2.5e-13}, "its_range_among_the_hybrids_in_decades": 5.5, "in_HSE06": {"coupling_eV_per_u½Å": 0.012, "coupling_taken_at": "Ga_Si–Sn_Si(0)", "Sommerfeld_factor_at_300_K": 63.0, "coefficient_at_300_K_cm³_per_s": 3.2e-07, "cross_section_cm²": {"150 K": 9.6e-14, "450 K": 4.6e-14}, "its_activation_energy_near_300_K_eV": -0.02}}, "agreement_between_methods": {"the_level_lies": {"in the gap's lower half": "HSE06, DD-r²SCAN, HISS and r²SCAN"}, "the_lower_barrier_on_the_curves_is": {"the hole's": "HSE06, DD-r²SCAN, HISS and r²SCAN"}, "the_electron's_capture_is": {"inverted": "HSE06, DD-r²SCAN, HISS and r²SCAN"}, "the_hole's_capture_is": {"inverted": "HSE06, DD-r²SCAN, HISS and r²SCAN"}, "range_of_λ_among_the_hybrids_as_percent_of_its_mean": 19}, "atoms_in_HSE06": {"orbital_that_takes_the_carrier": "By Löwdin's projections at x = 0.5 and one k-point, which can make like atoms differ, it has 75% on O7 (mostly p) and 10% on O3 (mostly p), and 0% on the half of the atoms that is furthest from the defect.", "bonds_and_near_distances_that_change_most_Å_from_0_to_-1": ["O7–Ga1 1.984 → 1.817", "O7–Sn1 2.001 → 1.874", "O1–Ga1 1.756 → 1.794", "O2–Ga1 1.770 → 1.805", "O5–Sn1 1.895 → 1.930", "O4–Sn1 1.894 → 1.921"], "columns": "atom | place at x = 0, in Å from the defect's middle | move to x = 1, in Å | moments at x = 0 and 1, in μB | Bader charges likewise", "nearest_atoms": ["Sn1 | -1.39 0.28 -1.01 | 0.13 0.00 0.01 | 0.02 0.00 | 2.59 2.57", "Ga1 | 1.39 -0.28 1.01 | -0.10 0.13 -0.15 | 0.01 0.00 | 2.04 2.04", "O1 | 2.88 -0.54 0.12 | 0.08 0.09 0.15 | 0.02 0.00 | -1.51 -1.54", "O2 | 0.28 -1.64 1.25 | 0.05 0.01 0.01 | 0.00 0.00 | -1.52 -1.54", "O3 | 1.14 1.04 2.17 | 0.04 -0.08 0.10 | 0.06 0.00 | -1.48 -1.54", "O4 | -2.43 -0.37 0.42 | 0.00 -0.02 -0.06 | 0.00 0.00 | -1.46 -1.50", "O5 | -1.35 -1.01 -2.40 | -0.08 -0.01 -0.02 | 0.01 0.00 | -1.47 -1.50", "O6 | -1.93 1.96 -1.71 | -0.09 -0.05 0.04 | 0.00 0.00 | -1.47 -1.51", "O7 | 0.46 0.74 -0.41 | 0.06 -0.06 -0.15 | 0.85 0.00 | -0.70 -1.26"]}, "curves_in_HSE06": {"columns": "x | Q in u½Å | the cell's energy in eV above its own minimum, of Ga_Si–Sn_Si(0) | of Ga_Si–Sn_Si(-1). Brackets mark a point that the curve leaves out, as one charge's electrons are changing their state there or before it, and a dash one that wasn't obtained.", "points": ["-1.76 | -5.49 | 2.607 | 7.099", "-1.30 | -4.06 | 1.405 | 5.094", "-0.86 | -2.66 | 0.601 | 3.445", "-0.41 | -1.29 | 0.141 | 2.104", "0.00 | 0.00 | 0.000 | 1.111", "0.25 | 0.78 | 0.051 | 0.648", "0.50 | 1.56 | 0.202 | 0.299", "0.75 | 2.33 | 0.441 | 0.078", "1.00 | 3.11 | 0.726 | 0.000", "1.34 | 4.17 | (1.089) | 0.156", "1.66 | 5.17 | – | 0.616", "1.98 | 6.16 | – | 1.413", "2.31 | 7.19 | – | 2.610"]}, "host_crystal": {"primitive_cell_Å": ["4.9192 0.0000 0.0000", "-2.4596 4.2602 0.0000", "0.0000 0.0000 5.4160"], "supercell_matrix": [[-2, 1, 0], [-2, -3, 0], [2, 1, 2]], "nearest_image_Å": 13, "means_over_directions_in_r²SCAN": {"optical_permittivity": 2.4, "static_permittivity": 4.5, "mean_longitudinal_optical_phonon_meV": 124}, "masses_of_one_band_and_valley_in_HSE06": {"electron": {"density_of_states": 0.49, "harmonic_mean": 0.49}, "hole": {"density_of_states": 4.2, "harmonic_mean": 3.0}}}, "notes_on_the_results": {"notes_with_values_in_HSE06_unless_they_name_another_method": ["In the search for starts this pair at -1 lay above its separated parts at every Fermi level, so there it isn't bound, and would last only while they can't move.", "A level that involves a strongly relaxed state can depend on the cell. "]}, "run_times": ["HSE06 relaxation and search for lower electronic states in our DFT code, 3 runs (144 atoms): 17 to 23 s each on one H100.", "HSE06 in our DFT code: both charges' relaxations, the points of both curves, and the searches for lower electronic states (144 atoms): 128 s on one H100.", "HSE06 relaxation of the perfect supercell, and band edges in the primitive cell, in our DFT code (144 atoms): 15 s on one H200.", "HSE06 electron–phonon couplings with the band edges in our DFT code (144 atoms): 124 s on one H100.", "DD-r²SCAN in our DFT code: both charges' relaxations, the points of both curves, and the searches for lower electronic states (144 atoms): 207 s on one H100.", "DD-r²SCAN relaxation of the perfect supercell, and band edges in the primitive cell, in our DFT code (144 atoms): 14 s on one H200.", "HISS in our DFT code: both charges' relaxations, the points of both curves, and the searches for lower electronic states (144 atoms): 202 s on one H100.", "HISS relaxation of the perfect supercell, and band edges in the primitive cell, in our DFT code (144 atoms): 24 s on one H200.", "r²SCAN in our DFT code: both charges' relaxations, the points of both curves, and the searches for lower electronic states (144 atoms): 593 s on 32 vCPUs (AMD EPYC 9755).", "r²SCAN relaxation of the perfect supercell, and band edges in the primitive cell, in our DFT code (144 atoms): 10 s on 32 vCPUs (AMD EPYC)."]}